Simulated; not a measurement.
{"formula": "TeSO5", "space_group": "P-1", "property": "relaxed structure and formation energy", "method": {"name": "r²SCAN+rVV10", "program": "dft", "known_error": "On layered crystals in our tests, it missed measured formation enthalpies by 0.08 eV per atom and volumes by 1.9% on average. Its competing phases and elements may have used any of our builds. Put on one zero, their energies agreed within 0.13 meV per atom in nine of ten, but about one magnetic run in fifty ended in another state."}, "notes": ["A learned potential took the relaxation's first steps, and DFT finished it. No distortion of lower symmetry was looked for, except any that an order of spins or orbitals brings, so the crystal may be unstable against one.", "The values with spin–orbit coupling rest on a further run, with no atom moved. All the others leave it out.", "The hull is built from a list of measured and predicted phases of these elements, in the same method. Most of those were relaxed by a learned potential and then loosely by DFT, which in a few left the potential's cell as it was.", "A label such as Te1 counts that element's sites, in the structure's order.", "Our list of phases has no other structure of this formula, so none was compared.", "The gap in r²SCAN+rVV10 is typically 20 to 30% too narrow, by our tests.", "With spin–orbit coupling a gap in r²SCAN+rVV10 is usually too narrow, so it needn't be nearer the real one than the gap without."], "caution": "Some of these results are doubtful; see the notes after them.", "structure": {"cell": {"a": 8.175, "b": 8.328, "c": 11.792, "alpha": 82.3, "beta": 71.02, "gamma": 81.26}, "sites": [["Te", "2i", 0.0516, 0.2233, 0.2242], ["Te", "2i", 0.0714, 0.8195, 0.1577], ["Te", "2i", 0.4039, 0.2533, 0.3458], ["Te", "2i", 0.4321, 0.6904, 0.2626], ["S", "2i", 0.1869, 0.3448, 0.601], ["S", "2i", 0.2234, 0.8304, 0.5237], ["S", "2i", 0.2468, 0.388, 0.9565], ["S", "2i", 0.3087, 0.8962, 0.8799], ["O", "2i", 0.0293, 0.8614, 0.5887], ["O", "2i", 0.0819, 0.4856, 0.6545], ["O", "2i", 0.1108, 0.1892, 0.6717], ["O", "2i", 0.1246, 0.9221, 0.8781], ["O", "2i", 0.1403, -0.0041, 0.2154], ["O", "2i", 0.1725, 0.3394, 0.4757], ["O", "2i", 0.1711, 0.5264, 0.0252], ["O", "2i", 0.1991, 0.2313, 0.0376], ["O", "2i", 0.2009, 0.3832, 0.8478], ["O", "2i", 0.2284, 0.6719, 0.2203], ["O", "2i", 0.2583, 0.2749, 0.2438], ["O", "2i", 0.2417, 0.7012, 0.4413], ["O", "2i", 0.2905, 0.9751, 0.4521], ["O", "2i", 0.304, 0.878, 0.0087], ["O", "2i", 0.3024, 0.769, 0.6184], ["O", "2i", 0.3727, 0.3243, 0.5869], ["O", "2i", 0.3914, 0.7377, 0.8286], ["O", "2i", 0.4085, 0.0259, 0.8118], ["O", "2i", 0.446, 0.3749, 0.917], ["O", "2i", 0.4547, 0.4713, 0.3196]], "relaxed_in": "r²SCAN+rVV10", "before_relaxation": {"source": "a calculated one from the Materials Project", "space_group": "P-1", "cell": {"a": 8.414, "b": 8.627, "c": 12.077, "alpha": 82.79, "beta": 69.83, "gamma": 82.08}, "sites": [["Te", "2i", 0.0465, 0.2213, 0.229], ["Te", "2i", 0.0793, 0.8222, 0.1583], ["Te", "2i", 0.3944, 0.2576, 0.3455], ["Te", "2i", 0.44, 0.6856, 0.2593], ["S", "2i", 0.1838, 0.3469, 0.6031], ["S", "2i", 0.2305, 0.8321, 0.5211], ["S", "2i", 0.2441, 0.3891, 0.9593], ["S", "2i", 0.3123, 0.9008, 0.8794], ["O", "2i", 0.0363, 0.8552, 0.5879], ["O", "2i", 0.0811, 0.4837, 0.6563], ["O", "2i", 0.1054, 0.1957, 0.6719], ["O", "2i", 0.1337, 0.9247, 0.8775], ["O", "2i", 0.135, 0.0013, 0.2153], ["O", "2i", 0.1709, 0.3413, 0.4788], ["O", "2i", 0.1764, 0.5256, 0.0255], ["O", "2i", 0.1938, 0.2389, 0.0405], ["O", "2i", 0.2009, 0.3831, 0.8525], ["O", "2i", 0.2339, 0.6834, 0.2198], ["O", "2i", 0.2504, 0.2757, 0.247], ["O", "2i", 0.2528, 0.7018, 0.4424], ["O", "2i", 0.2865, 0.975, 0.4485], ["O", "2i", 0.3039, 0.8792, 0.0081], ["O", "2i", 0.3079, 0.7826, 0.6139], ["O", "2i", 0.365, 0.3271, 0.5888], ["O", "2i", 0.3962, 0.7471, 0.8274], ["O", "2i", 0.4141, 0.0274, 0.8165], ["O", "2i", 0.4427, 0.3732, 0.9177], ["O", "2i", 0.4506, 0.4701, 0.315]]}}, "values": {"formation_energy_eV_per_atom": -1.263, "energy_above_hull_meV_per_atom": 0, "cohesive_energy_eV_per_atom": 4.1, "band_gap_eV": 3.97, "gap_is_direct": false, "least_direct_gap_eV": 4.03, "density_g_per_cm3": 4.26, "volume_Å3_per_atom": 13.34, "magnetic_order": "none", "formation_energy_with_spin_orbit_eV_per_atom": -1.254, "band_gap_with_spin_orbit_eV": 3.78, "least_direct_gap_with_spin_orbit_eV": 3.82, "dimensions_of_bonding": 2, "is_polar": false, "nearest_neighbours_Å": {"S–O": 1.43, "Te–O": 1.86}, "neighbours": {"Te1, Te2, Te3 and Te4": "4 O at 1.86 to 2.20 Å", "S1, S2, S3 and S4": "4 O at 1.43 to 1.54 Å", "O1, O3, O6, O8, O12, O14, O17 and O19": "1 S at 1.49 to 1.54 Å and 1 Te at 2.08 to 2.20 Å (S–O–Te 114 to 125°)", "O2, O4, O7, O9, O13, O15, O16 and O18": "1 S at 1.43 to 1.49 Å", "O5, O10, O11 and O20": "2 Te at 1.86 to 1.93 Å (132 to 156° apart)"}, "lowest_mixture_of_other_formulas": [{"formula": "Te2SO7", "space_group": "Pmn2_1", "share_of_atoms": 0.612, "formation_energy_eV_per_atom": -1.266, "structure_is_from": "the Materials Project"}, {"formula": "TeS4O14", "space_group": "P2_1/c", "share_of_atoms": 0.388, "formation_energy_eV_per_atom": -1.214, "structure_is_from": "the Materials Project"}], "energy_above_that_mixture_meV_per_atom": -18}, "notes_on_the_results": {"notes": ["Through its 4 O, each Te shares corners with 2 Te (Te–O–Te 132 to 156°) and 2 S. Through its 4 O, each S shares corners with 2 Te.", "The strongest bonds, judged by their lengths, form layers, and the shortest contact between those is Te–O at 2.55 Å.", "The formation energy is relative to trigonal Te, orthorhombic S₈ and O₂ molecules.", "The relaxed crystal is itself among the listed phases, one from the Materials Project, and the Materials Project or the COD lists a sample in its space group.", "No moments survive from a start with parallel spins.", "The band gap is indirect, from the zone-boundary point k = (0.5, 0, 0.5) to a point near k = (0.23, 0.31, −0.19). The least direct gap lies at a point near k = (0.26, 0.36, −0.15). Here k is in the reciprocal axes of the conventional cell.", "Its band edges weren't searched for again with spin–orbit coupling, so its gap with that may be too wide."]}, "run_times": {"relaxation_and_ground_state": ["The learned potential PET-MAD, first guess at the structure, which DFT may not use (56 atoms): 41 s on 4 vCPUs (AMD EPYC).", "r²SCAN+rVV10 single point, 2 runs (56 atoms): 10 s (12 k-points) and 26 s (18 k-points, spin-polarised) on 16 vCPUs (AMD EPYC).", "r²SCAN+rVV10 relaxation, 2 runs (56 atoms): 42 s (72 k-points, 2 steps) and 62 s (18 k-points, 11 steps) on 16 vCPUs (AMD EPYC).", "r²SCAN+rVV10 single point with band energies, 3 runs (56 atoms, 18 k-points): from 32 s (bands at 38 k-points) to 64 s (bands at 96 k-points) on 16 vCPUs (AMD EPYC), summing to 2.2 min.", "r²SCAN+rVV10+SOC single point with band energies (56 atoms, 12 k-points, bands at 13 k-points): 63 s on 16 vCPUs (AMD EPYC).", "Together these used 93 vCPU-minutes."]}}